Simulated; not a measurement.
{"series": "Bi adatoms at steps of Rh", "what_changes": "the step", "about": "These values are gathered from the members' own records, and the series may have further members that aren't given here. A pair of members is compared in the methods that have both. The methods disagree on it if two put it in opposite orders, each by more than any stated margin, and it's otherwise too close to tell if one is within that margin. Signs are counted likewise. A percentage is null where the mean size is within the margin. Agreement between methods doesn't show that they're right.", "quantities": [{"quantity": "barrier for hopping along the step's foot, in eV", "methods_and_checks": ["Plane-wave PAW in the DFT code. Sites and paths were searched on a learned potential that was corrected to each member's first method, and were converged in every semilocal one, while any hybrid's values are single points. The steps lie only four to six rows apart, and wider terraces weren't tried. That, the slab's thinness and its k-mesh can each move a small value by a large part of itself. A barrier for hopping is the highest saddle on the lowest route that was found from the adatom's lowest site to a copy of it, less that site's energy. Against 5 measured barriers along steps, r²SCAN+rVV10's median error is 35% (0.27 eV), and against 10 measured Ehrlich–Schwoebel barriers it is 0.15 eV (120% of their mean size), with 0.68 eV the worst. PBEsol's are 39% and 136%, and RPBE's 30% and 98%. Always guessing the median measured value would err by 18% and 0.05 eV (44%), so both miss our marks. It was noticed afterwards that one measured descent probably counts from a trap at the step's brink. Counted so, r²SCAN+rVV10's median error falls to 0.10 eV (85%), which still misses. Real steps have kinks, at which descent can be easier."], "members": [{"member": "a B step (with a triangular microfacet) of Rh(111)", "note": "Its own record lists a doubt.", "PBEsol": 0.582, "r²SCAN+rVV10": 0.561, "RPBE": 0.492}, {"member": "a close-packed step of Rh(100)", "note": "Its own record lists a doubt.", "PBEsol": 0.504, "r²SCAN+rVV10": 0.522, "RPBE": 0.448}, {"member": "an A step (with a square microfacet) of Rh(111)", "note": "Its own record lists a doubt.", "PBEsol": 0.444, "r²SCAN+rVV10": 0.436, "RPBE": 0.398}], "agreement": {"margin": 0.02, "all methods": {"on_each_member's_sign": {"agree": 3, "disagree": 0}, "on_each_pair's_order": {"agree": 3, "disagree": 0}}, "r²SCAN+rVV10 against PBEsol": {"on_each_member's_sign": {"agree": 3, "disagree": 0}, "on_each_pair's_order": {"agree": 3, "disagree": 0}, "mean_difference": -0.00367, "mean_absolute_difference_as_percent_of_the_mean_size": 3.1, "mean_absolute_difference_in_changes_between_members_as_percent_of_their_mean_size": 28.3}, "RPBE against PBEsol": {"on_each_member's_sign": {"agree": 3, "disagree": 0}, "on_each_pair's_order": {"agree": 3, "disagree": 0}, "mean_difference": -0.064, "mean_absolute_difference_as_percent_of_the_mean_size": 12.5, "mean_absolute_difference_in_changes_between_members_as_percent_of_their_mean_size": 31.9}}}, {"quantity": "Ehrlich–Schwoebel barrier, by a hop, in eV", "methods_and_checks": ["Plane-wave PAW in the DFT code. Sites and paths were searched on a learned potential that was corrected to each member's first method, and were converged in every semilocal one, while any hybrid's values are single points. The steps lie only four to six rows apart, and wider terraces weren't tried. That, the slab's thinness and its k-mesh can each move a small value by a large part of itself. An Ehrlich–Schwoebel barrier is the descent's saddle less that of the terrace's hop. Against 5 measured barriers along steps, r²SCAN+rVV10's median error is 35% (0.27 eV), and against 10 measured Ehrlich–Schwoebel barriers it is 0.15 eV (120% of their mean size), with 0.68 eV the worst. PBEsol's are 39% and 136%, and RPBE's 30% and 98%. Always guessing the median measured value would err by 18% and 0.05 eV (44%), so both miss our marks. It was noticed afterwards that one measured descent probably counts from a trap at the step's brink. Counted so, r²SCAN+rVV10's median error falls to 0.10 eV (85%), which still misses. Real steps have kinks, at which descent can be easier."], "members": [{"member": "a B step (with a triangular microfacet) of Rh(111)", "note": "Its own record lists a doubt.", "PBEsol": 0.599, "r²SCAN+rVV10": 0.611, "RPBE": 0.507}, {"member": "a close-packed step of Rh(100)", "note": "Its own record lists a doubt.", "PBEsol": 0.466, "r²SCAN+rVV10": 0.507, "RPBE": 0.372}, {"member": "an A step (with a square microfacet) of Rh(111)", "note": "Its own record lists a doubt.", "PBEsol": 0.456, "r²SCAN+rVV10": 0.486, "RPBE": 0.373}], "agreement": {"margin": 0.02, "all methods": {"on_each_member's_sign": {"agree": 3, "disagree": 0}, "on_each_pair's_order": {"agree": 2, "disagree": 0, "too_close_to_tell": 1}}, "r²SCAN+rVV10 against PBEsol": {"on_each_member's_sign": {"agree": 3, "disagree": 0}, "on_each_pair's_order": {"agree": 2, "disagree": 0, "too_close_to_tell": 1}, "mean_difference": 0.0277, "mean_absolute_difference_as_percent_of_the_mean_size": 5.5, "mean_absolute_difference_in_changes_between_members_as_percent_of_their_mean_size": 20.3}, "RPBE against PBEsol": {"on_each_member's_sign": {"agree": 3, "disagree": 0}, "on_each_pair's_order": {"agree": 2, "disagree": 0, "too_close_to_tell": 1}, "mean_difference": -0.0897, "mean_absolute_difference_as_percent_of_the_mean_size": 17.7, "mean_absolute_difference_in_changes_between_members_as_percent_of_their_mean_size": 7.7}}}, {"quantity": "Ehrlich–Schwoebel barrier, by exchange, in eV", "methods_and_checks": ["Plane-wave PAW in the DFT code. Sites and paths were searched on a learned potential that was corrected to each member's first method, and were converged in every semilocal one, while any hybrid's values are single points. The steps lie only four to six rows apart, and wider terraces weren't tried. That, the slab's thinness and its k-mesh can each move a small value by a large part of itself. An Ehrlich–Schwoebel barrier is the descent's saddle less that of the terrace's hop. Against 5 measured barriers along steps, r²SCAN+rVV10's median error is 35% (0.27 eV), and against 10 measured Ehrlich–Schwoebel barriers it is 0.15 eV (120% of their mean size), with 0.68 eV the worst. PBEsol's are 39% and 136%, and RPBE's 30% and 98%. Always guessing the median measured value would err by 18% and 0.05 eV (44%), so both miss our marks. It was noticed afterwards that one measured descent probably counts from a trap at the step's brink. Counted so, r²SCAN+rVV10's median error falls to 0.10 eV (85%), which still misses. Real steps have kinks, at which descent can be easier."], "members": [{"member": "a B step (with a triangular microfacet) of Rh(111)", "note": "Its own record lists a doubt.", "PBEsol": 0.582, "r²SCAN+rVV10": 0.483, "RPBE": 0.516}, {"member": "a close-packed step of Rh(100)", "note": "Its own record lists a doubt.", "PBEsol": 0.778, "r²SCAN+rVV10": 0.699, "RPBE": 0.651}, {"member": "an A step (with a square microfacet) of Rh(111)", "note": "Its own record lists a doubt.", "PBEsol": 0.733, "r²SCAN+rVV10": 0.701, "RPBE": 0.626}], "agreement": {"margin": 0.02, "all methods": {"on_each_member's_sign": {"agree": 3, "disagree": 0}, "on_each_pair's_order": {"agree": 2, "disagree": 0, "too_close_to_tell": 1}}, "r²SCAN+rVV10 against PBEsol": {"on_each_member's_sign": {"agree": 3, "disagree": 0}, "on_each_pair's_order": {"agree": 2, "disagree": 0, "too_close_to_tell": 1}, "mean_difference": -0.07, "mean_absolute_difference_as_percent_of_the_mean_size": 10.0, "mean_absolute_difference_in_changes_between_members_as_percent_of_their_mean_size": 34.2}, "RPBE against PBEsol": {"on_each_member's_sign": {"agree": 3, "disagree": 0}, "on_each_pair's_order": {"agree": 3, "disagree": 0}, "mean_difference": -0.1, "mean_absolute_difference_as_percent_of_the_mean_size": 14.3, "mean_absolute_difference_in_changes_between_members_as_percent_of_their_mean_size": 31.1}}}, {"quantity": "energy at the step's foot, from the terrace, in eV", "methods_and_checks": ["Plane-wave PAW in the DFT code. Sites and paths were searched on a learned potential that was corrected to each member's first method, and were converged in every semilocal one, while any hybrid's values are single points. The steps lie only four to six rows apart, and wider terraces weren't tried. That, the slab's thinness and its k-mesh can each move a small value by a large part of itself. It is negative where the step's foot binds the adatom more strongly than the terrace does. It wasn't checked against measurements."], "members": [{"member": "a B step (with a triangular microfacet) of Rh(111)", "note": "Its own record lists a doubt.", "PBEsol": -0.717, "r²SCAN+rVV10": -0.684, "RPBE": -0.519}, {"member": "a close-packed step of Rh(100)", "note": "Its own record lists a doubt.", "PBEsol": -0.22, "r²SCAN+rVV10": -0.202, "RPBE": -0.124}, {"member": "an A step (with a square microfacet) of Rh(111)", "note": "Its own record lists a doubt.", "PBEsol": -0.969, "r²SCAN+rVV10": -0.929, "RPBE": -0.757}], "agreement": {"margin": 0.02, "all methods": {"on_each_member's_sign": {"agree": 3, "disagree": 0}, "on_each_pair's_order": {"agree": 3, "disagree": 0}}, "r²SCAN+rVV10 against PBEsol": {"on_each_member's_sign": {"agree": 3, "disagree": 0}, "on_each_pair's_order": {"agree": 3, "disagree": 0}, "mean_difference": 0.0303, "mean_absolute_difference_as_percent_of_the_mean_size": 4.8, "mean_absolute_difference_in_changes_between_members_as_percent_of_their_mean_size": 2.9}, "RPBE against PBEsol": {"on_each_member's_sign": {"agree": 3, "disagree": 0}, "on_each_pair's_order": {"agree": 3, "disagree": 0}, "mean_difference": 0.169, "mean_absolute_difference_as_percent_of_the_mean_size": 26.5, "mean_absolute_difference_in_changes_between_members_as_percent_of_their_mean_size": 15.5}}}, {"quantity": "adsorption energy at the step's foot, in eV", "methods_and_checks": ["Plane-wave PAW in the DFT code. Sites and paths were searched on a learned potential that was corrected to each member's first method, and were converged in every semilocal one, while any hybrid's values are single points. The steps lie only four to six rows apart, and wider terraces weren't tried. That, the slab's thinness and its k-mesh can each move a small value by a large part of itself. An adsorption energy is from the clean slab and the free atom, and is negative where the atom binds. Against 26 measured adsorption energies of metal atoms, nearly all on metals, r²SCAN+rVV10's median error is 26% (0.53 eV; always guessing the measured median gives 15%), and it binds too strongly in 21. That misses our mark of 10%."], "members": [{"member": "a B step (with a triangular microfacet) of Rh(111)", "note": "Its own record lists a doubt.", "PBEsol": -5.356, "r²SCAN+rVV10": -5.048, "RPBE": -4.155}, {"member": "a close-packed step of Rh(100)", "note": "Its own record lists a doubt.", "PBEsol": -5.57, "r²SCAN+rVV10": -5.285, "RPBE": -4.37}, {"member": "an A step (with a square microfacet) of Rh(111)", "note": "Its own record lists a doubt.", "PBEsol": -5.602, "r²SCAN+rVV10": -5.3, "RPBE": -4.39}], "agreement": {"margin": 0.02, "all methods": {"on_each_member's_sign": {"agree": 3, "disagree": 0}, "on_each_pair's_order": {"agree": 2, "disagree": 0, "too_close_to_tell": 1}}, "r²SCAN+rVV10 against PBEsol": {"on_each_member's_sign": {"agree": 3, "disagree": 0}, "on_each_pair's_order": {"agree": 2, "disagree": 0, "too_close_to_tell": 1}, "mean_difference": 0.298, "mean_absolute_difference_as_percent_of_the_mean_size": 5.4, "mean_absolute_difference_in_changes_between_members_as_percent_of_their_mean_size": 9.3}, "RPBE against PBEsol": {"on_each_member's_sign": {"agree": 3, "disagree": 0}, "on_each_pair's_order": {"agree": 2, "disagree": 0, "too_close_to_tell": 1}, "mean_difference": 1.2, "mean_absolute_difference_as_percent_of_the_mean_size": 21.9, "mean_absolute_difference_in_changes_between_members_as_percent_of_their_mean_size": 4.9}}}]}